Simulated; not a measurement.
{"formula": "HfS3", "space_group": "P2_1/m", "property": "orbital make-up of the electronic states", "method": {"name": "r²SCAN+rVV10, with Löwdin's projections of the states", "program": "our DFT code", "known_error": "In our tests on 61 crystals, our DFT code and VASP agreed within 0.05 eV on a centre and 1 point on a share nine times in ten, but another choice of orbitals often changes a share by 10 to 60% of itself, and typically moves a centre by 0.1 eV, or by 0.3 for an early metal's d and 0.7 for a metal's p."}, "notes": ["Our DFT code projects the states on free atoms' orbitals, made orthogonal by Löwdin's method, and our own script averages over energy, so counts and shares are approximate.", "A shell's centre is the mean energy of the middle 80% of its filled states, over all its element's atoms, and its marks are the means around their 10% and 90% points. Its count includes its share of the bonds, so a formally empty shell has one too.", "Energies are from the valence-band top, and states are counted down to −17 eV. A shell may have gaps between its marks, so its centre is a mean and needn't be a level. Weight in a distant band can pull a mark far out, and the centre too.", "The shares of the highest filled and the lowest empty state are means over any states that are degenerate with them. Those within 0.3 eV can differ, since a flatter band nearby can outweigh that state.", "The rest of the states lies in shells that aren't named, such as most elements' outer s, or in no orbital, as between the atoms. Most metals' empty p shells aren't projected on, so their neighbours' counts and shares take in part of that weight.", "These states are calculated without spin–orbit coupling, which would split Hf 5d.", "The remaining notes are on the crystal's structure and ground state.", "The gap in r²SCAN+rVV10 is typically 20 to 30% too narrow, by our tests."], "values": {"filled_shells": {"Hf 5d": {"electrons_per_atom": 2.7, "centre_eV": null, "lower_mark_eV": null, "upper_mark_eV": -0.7}, "S 3p": {"electrons_per_atom": 4.4, "centre_eV": -2.91, "lower_mark_eV": -5.8, "upper_mark_eV": -0.7}}, "shares_within_0.3_eV_of_the_valence_band_top_percent": {"S 3p": 84, "Hf 5d": 14, "the rest": 2}, "shares_within_0.3_eV_of_the_conduction_band_bottom_percent": {"Hf 5d": 64, "S 3p": 21, "the rest": 16}, "shares_of_the_highest_filled_state_percent": {"S 3p": 87, "Hf 5d": 12, "the rest": 1}, "shares_of_the_lowest_empty_state_percent": {"Hf 5d": 74, "S 3p": 11, "the rest": 16}}, "structure": {"cell": {"a": 5.104, "b": 3.596, "c": 8.987, "beta": 97.43}, "sites": [["Hf", "2e", 0.2149, 0.25, 0.3453], ["S", "2e", 0.0302, 0.25, 0.8277], ["S", "2e", 0.6233, 0.25, 0.8301], ["S", "2e", 0.7377, 0.25, 0.4466]], "relaxed_in": "r²SCAN+rVV10", "starting_structure": "a calculated one from the Materials Project"}, "ground_state": {"method": "r²SCAN+rVV10", "program": "our DFT code", "energy_above_hull_meV_per_atom": 0, "magnetic_order": "none"}, "notes_on_the_results": {"notes": ["Part of Hf 5d lies far down, among the s bands, which pull its lower mark down to −12.0 eV, and can pull its centre too, which comes out at −3.65 eV, so neither is given as a value."]}, "run_times": {"this_property": ["Our DFT code, r²SCAN+rVV10 single point with density of states (8 atoms, 105 k-points, 1,232-point k-mesh for the density of states): 22 s on 16 vCPUs (AMD EPYC)."]}}